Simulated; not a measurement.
{"formula": "TiCoSb", "space_group": "F-43m", "property": "sound speeds, the Debye temperature, and rough estimates of the thermal conductivity", "method": {"name": "Christoffel's equation for sound, starting from the crystal as relaxed in revPBE+D3", "program": "dft", "run_in": "revPBE+D3", "by_quantity": ["Debye temperature, longitudinal speed of sound, transverse speed of sound: revPBE+D3, from the elastic constants"], "in_general": "The elastic constants, from strained cells in the ground state's own method, give the speeds and the Debye temperature. Cahill's model gives the conductivity of a glass, and Slack's formula a rough one for the crystal, with no scattering calculated and the anharmonicity guessed from Poisson's ratio. In our test on 51 measured crystals, with r²SCAN's elastic constants, Slack's was typically off by a factor of 2.6, either way. The ground state's own program gives the stresses. Our own scripts fit the elastic constants to them, and apply the published formulas."}, "structure": {"cell": {"a": 5.787}, "sites": [["Ti", "4a", 0, 0, 0], ["Co", "4c", 0.25, 0.25, 0.25], ["Sb", "4b", 0.5, 0.5, 0.5]], "relaxed_in": "revPBE+D3", "starting_structure": "a calculated one from the Materials Project"}, "values": {"longitudinal_sound_speed_of_a_polycrystal_in_km/s": 5.97, "shear_sound_speed_of_a_polycrystal_in_km/s": 3.35, "Debye_mean_of_the_sound_speeds_in_km/s": 3.72, "highest_sound_speed_in_any_direction_in_km/s": 6.18, "lowest_sound_speed_in_any_direction_in_km/s": 3.17, "acoustic_impedance_of_a_polycrystal_in_MRayl": 46.7, "Debye_temperature_from_the_elastic_constants_in_K": 438, "least_lattice_thermal_conductivity_at_300_K_by_Cahill's_model_in_W/(m_K)": 0.96, "lattice_thermal_conductivity_at_300_K_by_Slack's_formula_in_W/(m_K)": 31.8}, "notes_on_the_results": {"notes": ["Sound, from the elastic constants by the DFT code's revPBE+D3: in a polycrystal 5.97 km/s lengthwise and 3.35 in shear, from a bulk modulus of 162 GPa, a shear modulus of 87.7 GPa and a density of 7.83 g/cm³. Its acoustic impedance is 46.7 MRayl.", "The three waves' speeds in km/s are 6.18, 3.17 and 3.17 along a. Over all directions they range from 3.17 to 6.18.", "Debye temperature: 438 K, from a mean speed of 3.72 km/s, which is over the single crystal's directions and weights the slowest waves most.", "Cahill's model gives 0.96 W/(m K) at 300 K for the conductivity that its lattice would have as a glass, which is roughly the least that it could have.", "Slack's formula gives 32 W/(m K) at 300 K, for 3 atoms in the primitive cell and a Grüneisen parameter of 1.60, which is only guessed from Poisson's ratio, 0.27. No scattering of phonons was calculated."]}, "run_times": {"this_calculation": ["revPBE+D3 relaxation in a fixed cell for the elastic constants, 2 runs (3 atoms, 7×7×7 k-mesh, 3 steps): 6 s each on 4 vCPUs (Intel Xeon)."]}}